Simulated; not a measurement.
{"formula": "MgSiP2", "space_group": "I-42d", "property": "point defect", "of": {"defect": "V on Mg's site"}, "method": {"name": "r²SCAN supercell at one k-point, searched from several starting structures in PBEsol, corrected for its size, and set against HSE06's band edges", "program": "VASP 6.6.1, with our DFT code for the band edges and the permittivity, and pydefect 0.10.1 for the correction", "known_error": "Twenty-nine levels of Ti to Cu, nearly all in tetrahedral semiconductors, were 0.2 eV from measured ones on average, but both in gaps of over 3.5 eV were 0.8 too high; formation energies were 0.5 eV off for Schottky and Frenkel pairs, nearly all in halides, and a like calculation of neutral oxygen vacancies was 0.8 eV off."}, "notes": ["Charges from +3 to −3 were calculated, in a supercell of 48 atoms whose images lie 10.4 Å apart. There, at one mean-value k-point, away from Γ, VASP relaxed 33 defect structures with PBEsol, and then, with r²SCAN, the best at each charge that the defect held. A relaxation stops, often at its first step in the second functional, once it is predicted to gain under 4 meV more in the first or 8 meV in the second, and that gain is counted. One that runs out of steps may have up to 50 meV left. The size correction (after Kumagai and Oba) uses a static permittivity of 10.0 to 10.4 by axis.", "Where V has a partly filled d or f shell, its levels are less sure, since r²SCAN misplaces such a shell.", "The remaining notes are on the crystal's structure and ground state.", "The gap in r²SCAN is typically 20 to 30% too narrow, by our tests."], "caution": "Some of these results are doubtful; see the notes after them.", "structure": {"cell": {"a": 5.722, "c": 10.192}, "sites": [["Mg", "4a", 0, 0, 0], ["Si", "4b", 0, 0, 0.5], ["P", "8d", 0.2927, 0.25, 0.125]], "relaxed_in": "r²SCAN", "starting_structure": "a calculated one from the Open Quantum Materials Database"}, "values": {"host_band_gap_eV": 2.0, "stable_charges": [1, 0], "transition_levels": [{"charges": "+1/0", "above_valence_band_eV": 1.1, "below_conduction_band_eV": 0.9}], "formation_energy_with_fermi_level_at_valence_band_top_eV": {"+3": 1.22, "+2": 0.47, "+1": 0.25, "0": 1.35, "-1": 3.53, "-2": 6.3}, "formation_energy_with_fermi_level_in_mid_gap_eV": 1.25, "growth_for_these_energies": {"favours_the_defect": "most", "chemical_potentials_from_elements_at_0_K_eV": {"V": -1.47, "Mg": -1.38}, "in_equilibrium_with": ["solid SiP from the Materials Project", "solid VP from the Materials Project"]}, "unpaired_electrons": {"+1": 2, "0": 3}, "capture_of_a_carrier": {"charge_before": 0, "captures": "hole", "zero_phonon_line_eV": 1.1, "relaxation_energy_eV": 0.25, "mean_phonon_energy_meV": 33, "huang_rhys_factor": 7.6, "classical_barrier_to_nonradiative_capture_eV": 0.73, "emission_peak_if_radiative_eV": 0.85, "emission_width_at_300_K_eV": 0.28}}, "ground_state": {"method": "r²SCAN", "program": "our DFT code", "energy_above_hull_meV_per_atom": 0, "magnetic_order": "none"}, "notes_on_the_results": {"notes": ["Aligned by the mean electrostatic potential, HSE06's valence-band top lies 0.31 eV below r²SCAN's, and its conduction-band bottom 0.06 eV above r²SCAN's, whose gap is 1.62 eV with the supercell's settings. Unless it is said below, a deep level stays put while those edges move, so its depth changes by that edge's shift.", "No negative state was found to be stable in the gap (though the crossing (0/−1) lies only 0.18 eV inside the conduction band).", "At a charge of +1, with two unpaired electrons and 88% of the atoms' spin on one V, it has 4 P at 2.44 Å, where Mg had 4 P at 2.54 Å. At a charge of 0, with three unpaired electrons and 91% of the atoms' spin on one V, it has 4 P at 2.44 to 2.51 Å, where Mg had 4 P at 2.54 Å.", "At a charge of 0 the defect can capture a hole from the valence-band top, which frees 1.10 eV. The atoms then move, by 2.4 amu^½ Å in mass-weighted distance, and give 0.25 eV to phonons, so the emission peaks at 0.85 eV. Of that relaxation, 0.06 eV is the correction for the cell's size, mostly for the ions' polarisation beyond it. The motion and its forces are only those within the cell. By the forces that set off that motion, the phonons' mean energy is 33 meV, and so the Huang–Rhys factor is 7.6. That makes the band 0.21 eV wide at half its height in the cold, and 0.28 eV at 300 K. The two states' parabolas cross 0.73 eV up, which is the classical barrier to capture without light. Any error in HSE06's gap passes into these energies. Stiff modes rule the phonons' mean energy, so the Huang–Rhys factor is a lower bound. This isn't the light of a transition within V's own d or f shells, which wasn't calculated. In our tests in GaN, this method's emission peaks were 0.15 to 0.9 eV too low.", "The size correction reaches 1.5 eV, so the energy at a charge of +3 is less sure. Only the nearest neighbours are listed, so longer bonds may be left out."]}, "run_times": {"this_property": ["Our DFT code, r²SCAN single point (8 atoms, 75 k-points): 5 s on 4 vCPUs (AMD EPYC).", "Our DFT code, HSE06 single point with band energies (8 atoms, 75 k-points, bands at 4 k-points): 31 s on 16 vCPUs (AMD EPYC).", "Our DFT code, r²SCAN single point with band energies (8 atoms, 5×5×5 k-mesh, bands at 4 k-points): 7 s on 4 vCPUs (AMD EPYC).", "Our DFT code, r²SCAN DFPT Γ-point phonons, permittivity and Born charges with their ground state (8 atoms, 5×5×5 k-mesh, 5×5×5 k-mesh for the density and further k-points of its own for the field's response): 1.8 min on 4 vCPUs (Intel Xeon).", "pydefect, finite-size charge corrections, 37 runs: 2 s each on 4 vCPUs (AMD EPYC), summing to 74 s.", "Its runs, timed or not, include those on the perfect crystal, and any on an element, but not those behind its hull of competing phases."]}}